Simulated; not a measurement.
{"formula": "Nd(OH)2Cl", "space_group": "P2_1/m", "property": "Seebeck coefficient against doping and temperature", "of": {"carriers": "electrons"}, "method": {"name": "Boltzmann equation at a constant relaxation time, on HSE06's bands without spin–orbit coupling, as our own script fitted them to its levels and r²SCAN's", "program": "Our DFT code and BoltzTraP2 26.3.1", "known_error": "In our only tests with gaps over 1 eV in r²SCAN, on three oxides and TiCoSb, whose gaps reach 2.2 eV, it fell short of all 14 measured coefficients, typically by a third. Those tests were with spin–orbit coupling."}, "notes": ["BoltzTraP2 interpolated the bands from 232 k-points that symmetry leaves distinct, and misses further points near the edges by about 1 meV.", "Each mass is that of one parabolic band with as many electrons and the same conductivity or Seebeck coefficient.", "The values without an axis are for grains of all orientations side by side. In so low a symmetry the axes are the conductivity's principal ones, which are found anew at each doping and temperature.", "While one sign of carrier conducts, the coefficient depends on how the relaxation time changes with energy, and not on its length. The second set of values has scattering in proportion to the density of states, which in doped crystals missed measurements by more, nearly always falling short, and sometimes had the wrong sign.", "The highest power factor is sought among the dopings of 10¹⁷ to 10²¹ per cm³ that give the coefficient the carriers' own sign, and leave the Fermi level within 0.5 eV of the gap.", "Doping only moves the Fermi level in the static crystal's bands, which is crude at 10²¹ per cm³. Phonon drag and polarons are left out, and whether the crystal can be so doped or so heated isn't calculated.", "The remaining notes are on the crystal's structure and ground state.", "Nd is calculated as trivalent, with its 4f electrons held in the core, so their moment and levels are left out. Its PAW file is pslibrary's, regenerated with an added f projector that was set by agreement with VASP.", "The gap in r²SCAN is usually too narrow, but the 4f levels that are left out, above all Pr's and Tb's, can really lie inside a wide gap, and make the real one narrower still."], "caution": "Some of these results are doubtful; see the notes after them.", "values": {"net_doping_per_cm3": [1e+18, 1e+19, 1e+20, 1e+21], "seebeck_coefficient_microvolt_per_K": {"300 K": [-479, -285, -116, -39], "600 K": [-578, -381, -196, -74], "900 K": [-642, -444, -254, -106]}, "seebeck_coefficient_with_scattering_by_density_of_states_microvolt_per_K": {"300 K": [-424, -232, -73, -8], "600 K": [-514, -317, -134, -23], "900 K": [-569, -371, -181, -41]}, "seebeck_coefficient_by_axis_microvolt_per_K": {"best conducting": {"300 K": [-484, -289, -122, -43], "600 K": [-588, -391, -206, -80], "900 K": [-653, -456, -265, -111]}, "second": {"300 K": [-476, -282, -112, -37], "600 K": [-572, -375, -190, -73], "900 K": [-636, -438, -249, -110]}, "third": {"300 K": [-474, -279, -109, -24], "600 K": [-563, -366, -179, -51], "900 K": [-619, -421, -230, -84]}}, "conductivity_over_relaxation_time_1e18_per_ohm_m_s": {"300 K": [0.031, 0.31, 2.9, 21], "600 K": [0.028, 0.28, 2.7, 21], "900 K": [0.025, 0.25, 2.5, 20]}, "conductivity_over_relaxation_time_by_axis_1e18_per_ohm_m_s": {"best conducting": {"300 K": [0.043, 0.43, 4.2, 37], "600 K": [0.042, 0.42, 4.1, 36], "900 K": [0.04, 0.39, 3.9, 35]}, "second": {"300 K": [0.028, 0.28, 2.6, 17], "600 K": [0.025, 0.25, 2.3, 17], "900 K": [0.022, 0.22, 2.1, 16]}, "third": {"300 K": [0.021, 0.21, 1.9, 10], "600 K": [0.018, 0.18, 1.7, 9.5], "900 K": [0.015, 0.15, 1.4, 8.9]}}, "fermi_level_above_the_conduction_band_bottom_eV": {"300 K": [-0.08, -0.02, 0.08, 0.31], "600 K": [-0.22, -0.1, 0.04, 0.3], "900 K": [-0.38, -0.2, -0.01, 0.27]}, "conductivity_mass_in_electron_masses": {"300 K": [0.91, 0.91, 0.97, 1.3], "600 K": [1.0, 1.0, 1.0, 1.4], "900 K": [1.1, 1.1, 1.1, 1.4]}, "seebeck_mass_in_electron_masses": {"300 K": [0.9, 0.9, 0.93, 1.3], "600 K": [0.96, 0.97, 1.0, 1.3], "900 K": [1.1, 1.1, 1.1, 1.3]}, "highest_power_factor_over_relaxation_time_1e10_W_per_m_K2_s": {"300 K": 4.0, "600 K": 12, "900 K": 23}, "doping_at_that_power_factor_per_cm3": {"300 K": 8e+19, "600 K": 4e+20, "900 K": 8e+20}, "seebeck_coefficient_at_that_power_factor_microvolt_per_K": {"300 K": -130, "600 K": -112, "900 K": -118}, "gap_of_these_bands_eV": 6.45}, "structure": {"cell": {"a": 6.226, "b": 3.889, "c": 6.863, "beta": 113.37}, "sites": [["Nd", "2e", 0.188, 0.25, 0.3655], ["O", "2e", 0.0754, 0.25, 0.6654], ["O", "2e", 0.6008, 0.25, 0.419], ["H", "2e", 0.202, 0.25, 0.8041], ["H", "2e", 0.6128, 0.25, 0.2831], ["Cl", "2e", 0.747, 0.25, 0.9412]], "relaxed_in": "r²SCAN", "starting_structure": "a measured one from the Crystallography Open Database"}, "ground_state": {"method": "r²SCAN", "program": "our DFT code", "energy_above_hull_meV_per_atom": 0, "magnetic_order_without_4f_moments": "none"}, "notes_on_the_results": {"notes": ["The bands are r²SCAN's, corrected by a fit to HSE06's own levels at 63 k-points. Near the edges the fit misses a point that is left out of it by about 4 meV, on average.", "The bands have a gap of 6.45 eV, against a gap of 5.46 eV in r²SCAN. The 4f electrons of Nd are held in the core. That leaves out their moments, which would scatter the carriers, and their levels, which may lie in the gap and trap them.", "Within 0.3 eV of their bottom, the conduction bands have minima at Γ (one valley).", "These bands leave out spin–orbit coupling, which our DFT code can't give with the PAW files that we made to hold 4f in the core. It would change the coefficient wherever it splits or moves a band's edge. In VASP's r²SCAN, the bands have a gap of 5.42 eV with it, and a gap of 5.45 eV without.", "The remaining notes are on the crystal's structure and ground state.", "An estimate puts this formula's other structure higher. It rests on a stored DFT result in VASP's r²SCAN, shifted by a fit to the scale of our DFT code's r²SCAN. Only the shift depends on a structure that a learned potential relaxed."]}, "run_times": {"this_property": ["Our DFT code, r²SCAN single point with band energies, 5 runs (12 atoms, 60 k-points): from 9 s (bands at 10 k-points) to 17 s (bands at 72 k-points) on 4 vCPUs (Intel Xeon), summing to 59 s.", "Our DFT code, r²SCAN single point with band energies (12 atoms, 60 k-points, bands at 144 k-points): 8 s on 16 vCPUs (Intel Xeon).", "Gaussian-process model of a hybrid's correction to the bands, 3 runs: 1 s each on 4 vCPUs (AMD EPYC), summing to 3 s.", "Our DFT code, HSE06 single point with band energies, 2 runs (12 atoms, 45 k-points, light settings): 2.0 min (bands at 20 k-points) and 2.0 min (bands at 28 k-points) on 16 vCPUs (Intel Xeon).", "BoltzTraP2, band interpolation and Boltzmann transport (12 atoms, 10 bands, 232 irreducible k-points): 4 s on 4 vCPUs (AMD EPYC).", "BoltzTraP2, band interpolation and search for valleys (12 atoms, 10 bands, 232 irreducible k-points): 2 s on 4 vCPUs (AMD EPYC).", "Together these used 70 vCPU-minutes."]}}